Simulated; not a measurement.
{"formula": "SrAgIn", "space_group": "Pnma", "property": "orbital make-up of the electronic states", "method": {"name": "r²SCAN, with Löwdin's projections of the states", "program": "our DFT code", "known_error": "In our tests on 61 crystals, our DFT code and VASP agreed within 0.05 eV on a centre and 1 point on a share nine times in ten, but another choice of orbitals often changes a share by 10 to 60% of itself, and typically moves a centre by 0.1 eV, or by 0.3 for an early metal's d and 0.7 for a metal's p."}, "notes": ["Our DFT code projects the states on free atoms' orbitals, made orthogonal by Löwdin's method, and our own script averages over energy, so counts and shares are approximate.", "A shell's centre is the mean energy of the middle 80% of its filled states, over all its element's atoms, and its marks are the means around their 10% and 90% points. Its count includes its share of the bonds, so a formally empty shell has one too.", "Energies are from the Fermi level, and states are counted down to −12 eV, or −17 for In 5s and In 5p. A shell may have gaps between its marks, so its centre is a mean and needn't be a level. Weight in a distant band can pull a mark far out, and the centre too.", "Densities of states are of both spins, and are converged to about 5%, except beside narrow peaks and in dips. Those at the Fermi level are averaged over about 0.1 eV, so beside a steep edge they take in its tail.", "The rest of the states lies in shells that aren't named, such as most elements' outer s, or in no orbital, as between the atoms. Most metals' empty p shells aren't projected on, so their neighbours' counts and shares take in part of that weight.", "The empty d shell of Sr is projected on for the shares, and not for the counts.", "The d shell of Sr is wide enough to take in part of the neighbours' states, so its weight at the Fermi level can be too high.", "These states are calculated without spin–orbit coupling, which would split In 5p."], "structure": {"cell": {"a": 7.771, "b": 4.846, "c": 8.647}, "sites": [["Sr", "4c", 0.0268, 0.25, 0.1847], ["Ag", "4c", 0.2851, 0.25, 0.882], ["In", "4c", 0.1545, 0.25, 0.564]], "relaxed_in": "r²SCAN", "starting_structure": "a calculated one from the Open Quantum Materials Database"}, "values": {"filled_shells": {"Ag 4d": {"electrons_per_atom": 9.8, "centre_eV": -5.09, "lower_mark_eV": -5.5, "upper_mark_eV": -4.7}, "In 5s": {"electrons_per_atom": 1.5, "centre_eV": -5.43, "lower_mark_eV": -7.2, "upper_mark_eV": -1.9}, "In 5p": {"electrons_per_atom": 2.8, "centre_eV": -1.87, "lower_mark_eV": -5.0, "upper_mark_eV": -0.3}}, "states_at_the_fermi_level_per_eV_per_atom": 0.4, "mean_states_per_eV_per_atom_in_ranges_from_the_fermi_level": {"−1.5 to 0 eV": 0.47, "−0.3 to 0 eV": 0.41, "0 to 0.3 eV": 0.42, "0 to 1.5 eV": 0.47}, "shares_at_the_fermi_level_percent": {"In 5p": 49, "Sr 4d": 30, "In 5s": 3, "Ag 4d": 3, "the rest": 14}, "states_at_the_fermi_level_per_eV_per_atom_of_its_element": {"Sr 4d": 0.36, "Ag 4d": 0.038, "In 5s": 0.04, "In 5p": 0.59}}, "ground_state": {"method": "r²SCAN", "program": "our DFT code", "energy_above_hull_meV_per_atom": 16, "magnetic_order": "none"}, "notes_on_the_results": {"notes": ["Within 1.5 eV of the Fermi level the density of states, per eV and atom and averaged over about 0.1 eV, is highest (0.70) at the upper end of that range. Within 1.5 eV of the Fermi level it is lowest (0.35) at the lower end of that range.", "The remaining notes are on the crystal's structure and ground state.", "The crystal lies 16 meV per atom above another structure of this formula, one from OQMD in space group Imm2."]}, "run_times": {"this_property": ["Our DFT code, r²SCAN single point with density of states, 2 runs (12 atoms, 160 k-points, 1,008-point k-mesh for the density of states): 49 to 61 s each on 16 vCPUs (Intel Xeon).", "Of these, the runs added for the analysis of the shells (methods run: r²SCAN) used 13 vCPU-minutes.", "Of these, the runs added for the analysis of the Fermi level (methods run: r²SCAN) used 16 vCPU-minutes.", "A calculation may also rest on runs that weren't added for it."]}}